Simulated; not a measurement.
{"formula": "K4GeSe4", "space_group": "P-43n", "property": "point defect", "of": {"defect": "Cr on Ge's site", "site": ["Ge", "2a", 0, 0, 0]}, "method": {"name": "HSE06 supercell at one k-point, with the atoms held where r²SCAN+rVV10 left them after a search in PBEsol, and corrected for its size", "program": "VASP 6.6.1, with our DFT code for the band gap and the permittivities, and pydefect 0.10.1 for the correction", "known_error": "Twelve levels of V to Ni in five semiconductors, none an oxide or halide, lay 0.2 eV too near the valence band on average and up to 0.75."}, "notes": ["VASP then ran HSE06 on five of the defect's structures and on the perfect cell, with the atoms held. Those are the states that were stable in r²SCAN or might become so, with any other spin that lay lowest in PBEsol but that neither of the two could hold, and the hybrid hasn't tested any other charge. The valence-band top is the perfect cell's highest level, moved by r²SCAN's step from its k-point to the true top, and the gap of 3.2 eV is HSE06's by our DFT code.", "Where Cr has a partly filled d or f shell, its levels are less sure, since its structures and spins come from semilocal functionals, and a hybrid too can misplace such a shell.", "Only the nearest neighbours are listed, so longer bonds may be left out.", "The remaining notes are on the crystal's structure and ground state.", "The gap in r²SCAN+rVV10 is typically 20 to 30% too narrow, by our tests."], "caution": "Some of these results are doubtful; see the notes after them.", "structure": {"cell": {"a": 13.19}, "sites": [["K", "8e", 0.1498, 0.1498, 0.1498], ["K", "24i", 0.089, 0.3507, 0.8677], ["Ge", "2a", 0, 0, 0], ["Ge", "6c", 0.25, 0.5, 0], ["Se", "8e", 0.3969, 0.3969, 0.3969], ["Se", "24i", 0.0984, 0.3472, 0.614]], "relaxed_in": "r²SCAN+rVV10", "starting_structure": "a calculated one from the Materials Project"}, "values": {"host_band_gap_eV": 3.23, "stable_charges": [1, 0, -1], "transition_levels": [{"charges": "+1/0", "above_valence_band_eV": 0.14, "below_conduction_band_eV": 3.09}, {"charges": "0/-1", "above_valence_band_eV": 2.21, "below_conduction_band_eV": 1.02}]}, "ground_state": {"method": "r²SCAN+rVV10", "program": "our DFT code", "energy_above_hull_meV_per_atom": 0, "magnetic_order": "none"}, "notes_on_the_results": {"notes": ["Charges from +2 to −2 were calculated, in a supercell of 72 atoms whose images lie 13.2 Å apart. There, at one mean-value k-point, away from Γ, VASP relaxed 25 defect structures with PBEsol, and then, with r²SCAN+rVV10, the best at each charge that the defect held. A relaxation stops, often at its first step in the second functional, once it is predicted to gain under 4 meV more in the first or 8 meV in the second, and that gain is counted. One that runs out of steps may have up to 50 meV left. The size correction (after Kumagai and Oba) uses a static permittivity of 6.6. Of two sites it is on the one that is lowest at a charge of +2, by 0.00 eV in PBEsol. Its other charges were started only there, and on another site its levels may differ.", "As the Fermi level rises through the gap, the defect's charge goes from +1 to 0, then −1. (+1/0) lies 0.14 eV above the valence-band top and 3.09 eV below the conduction-band bottom. (0/−1) lies 2.21 eV above the valence-band top and 1.02 eV below the conduction-band bottom.", "Counting from the valence-band top, the study from r²SCAN+rVV10's energies, in the same gap, has (+1/0) at 0.53 eV; (0/−1) at 2.46 eV.", "At a charge of +1, with one unpaired electron and 76% of the atoms' spin on one Cr, it has 4 Se at 2.26 Å, where Ge had 4 Se at 2.36 Å. At a charge of 0, with two unpaired electrons and 86% of the atoms' spin on one Cr, it has 4 Se at 2.32 Å, where Ge had 4 Se at 2.36 Å. At a charge of −1, with three unpaired electrons and 93% of the atoms' spin on one Cr, it has 4 Se at 2.41 to 2.45 Å, where Ge had 4 Se at 2.36 Å.", "In the study in r²SCAN, the last hole at a charge of +1 is bound hardly more deeply, if at all, than one that traps itself in the perfect crystal, which gains 0.50 eV with its self-interaction avoided. So it may belong or pass to the host, and that charge may not be stable. HSE06 often makes so wide a gap too narrow, by a few tenths of an eV or, in the widest, by over 2 eV, so levels may lie further from one edge or both than is given, and one just inside the true gap may be missed."]}, "run_times": {"this_property": ["Our DFT code, r²SCAN single point (72 atoms, 4 k-points): 59 s on 4 vCPUs (Intel Xeon).", "Our DFT code, r²SCAN single point (72 atoms, 3×3×3 k-mesh): 55 s on 16 vCPUs (Intel Xeon).", "Our DFT code, r²SCAN single point with band energies, 4 runs (72 atoms): from 40 s (4 k-points, bands at 7 k-points) to 63 s (4 k-points, bands at 6 k-points) on 16 vCPUs (Intel Xeon), summing to 3.5 min.", "Our DFT code, HSE06 single point with band energies (72 atoms, 4 k-points, bands at 1 k-point): 46 min on 32 vCPUs (Intel Xeon).", "Our DFT code, r²SCAN DFPT Γ-point phonons, permittivity and Born charges with their ground state (72 atoms, 2×2×2 k-mesh, 4×4×4 k-mesh for the field's response in a reduced basis): 2.3 h on 32 vCPUs (Intel Xeon).", "pydefect, finite-size charge corrections, 27 runs: 2 to 4 s each on 4 vCPUs, summing to 70 s.", "Its runs, timed or not, include those on the perfect crystal, and the semilocal search for the defect's structures."]}}